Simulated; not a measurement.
{"formula": "CuCd2V2O8", "space_group": "P-1", "property": "magnetic ground state among collinear orders", "method": {"name": "r²SCAN+U (U = 3 eV on Cu and 1 eV on V)", "program": "dft", "known_error": "It can choose the wrong order, or give one to a crystal that really has none, and on three antiferromagnets of divalent Cu in our tests, r²SCAN with a U made the strongest coupling 1.3 to 1.9 times the measured one. Its competing phases and elements may have used any of our builds. Put on one zero, their energies agreed within 0.13 meV per atom in nine of ten, but about one magnetic run in fifty ended in another state."}, "notes": ["The moments are spins alone, and a site's is that within a sphere whose radius is about 0.4 of its atom's shortest bond.", "A label such as O2 counts that element's sites, in the structure's order.", "In our tests on ten oxides and oxychlorides of divalent Cu, the gap in r²SCAN with a U missed measured ones by 0.4 eV on average, and was from 1.0 too narrow to 0.4 too wide."], "caution": "Some of these results are doubtful; see the notes after them.", "values": {"magnetic_order": "antiferromagnetic", "kind_of_order_is_decided_in_this_method": true, "net_moment_μB_per_formula_unit": 0.0, "site_moments_μB": {"Cu": [0.68, -0.68], "O2": [0.05, -0.05], "O3": [0.05, -0.05]}, "list_of_orders": [{"order": "the ground state's order (spins opposed in all of the Cu–Cu pairs at 5.34 Å, all at 5.36 Å and all at 6.69 Å)", "energy_meV_per_magnetic_atom": -6.1}, {"order": "spins opposed in all of the Cu–Cu pairs at 5.34 Å, none at 5.36 Å and all at 6.69 Å", "energy_meV_per_magnetic_atom": -6.1}, {"order": "spins opposed in all of the Cu–Cu pairs at 5.34 Å, all at 5.36 Å and none at 6.69 Å", "energy_meV_per_magnetic_atom": -6.0}, {"order": "spins opposed in all of the Cu–Cu pairs at 5.34 Å, none at 5.36 Å and none at 6.69 Å", "energy_meV_per_magnetic_atom": -6.0}, {"order": "parallel spins", "energy_meV_per_magnetic_atom": 0}]}, "structure": {"cell": {"a": 5.338, "b": 5.355, "c": 6.693, "alpha": 70.6, "beta": 79.09, "gamma": 71.07}, "sites": [["Cu", "1a", 0, 0, 0], ["Cd", "2i", 0.2358, 0.5247, 0.6649], ["V", "2i", 0.3856, 0.1472, 0.2222], ["O", "2i", 0.1924, 0.3676, 0.3586], ["O", "2i", 0.2244, 0.2166, 0.9982], ["O", "2i", 0.2991, 0.8006, 0.8394], ["O", "2i", 0.3919, 0.819, 0.3729]], "relaxed_in": "r²SCAN+U (U = 3 eV on Cu and 1 eV on V)", "starting_structure": "a calculated one from the Open Quantum Materials Database"}, "ground_state": {"method": "r²SCAN+U", "program": "dft", "energy_above_hull_meV_per_atom": 17}, "notes_on_the_results": {"notes": ["By their coarse meshes of k-points, the list's energies can be several meV off.", "Spins are opposed in all of the Cu–Cu pairs at 5.34 Å and in all at 5.36 Å. The spins form alternating (111) layers, 4.1 Å apart.", "This is the lowest state found from nine collinear starts. The list's distances and energies, per Cu, are from rougher runs with fewer k-points, on the structure relaxed from parallel spins. With the full k-points, and relaxed only where that promised a gain, this state lies 6.1 meV per Cu below parallel spins. Relaxing this order promised next to no gain, so its structure is the one to which the parallel start relaxed. The list leaves out further states, from −0.2 up.", "The electrons with a U may settle in several states, and this is the lowest that a search found in this cell."]}}